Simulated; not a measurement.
{"material": "Pnma YF₃(010) on Pm-3m RuAl(100)", "what": "A dielectric film's permittivity, and the inverse capacitance of its ideal interface, calculated in r²SCAN+rVV10", "check_against_measurements": "The interface capacitance from this method failed its check against measurements, so it is only an ideal, abrupt interface's and shouldn't be taken for a real device's. On six measured capacitors it did worse than guessing, being about 60 m²/F too low for two of amorphous Al₂O₃, for which sapphire stood in, and from 7 too low to 9 too high for the others. The permittivities were far better than guessing, but also missed the bars that were set beforehand: the static one through a few crystals with soft modes, and the electronic one narrowly.", "cell": {"method": "Both lattices are from r²SCAN+rVV10 in VASP, and the electrode is strained to fit the film. This is the pair's smallest fit, whose faces needn't be those that would grow. The learned potential PET-MAD, with D3's dispersion, relaxed 32 placings and chose the endings and how the two lie. r²SCAN+rVV10 in our DFT code then relaxed the stack to 0.01 eV/Å, within any symmetry that it nearly had, and with the electrode's last 3 Å held where that potential left it. The DFT runs have no spin. It wasn't searched for unstable modes, and nothing tests whether the two would react.", "film": {"bulk_lattice_lengths_A": [6.37, 6.835, 4.34], "atoms": 128, "thickness_between_outer_atoms_A": 26.5, "plane_at_the_interface_before_relaxing": "4 F"}, "electrode": {"bulk_lattice_lengths_A": [2.979, 2.979, 2.979], "atoms": 48, "thickness_between_outer_atoms_A": 10.1, "plane_at_the_interface_before_relaxing": "6 Ru", "strain_in_the_plane": "+3.0% and +0.8%"}, "shortest_distance_across": "2.22 Å, from the electrode's Ru to the film's F"}, "definitions": "The permittivity is along the film's normal. For a film of thickness t, 1/C per area is t/(ε ε₀) plus this one interface's inverse capacitance, and a capacitor's other interface adds its own. t counts from where the film would begin if all its atoms had the density of its middle, and each Å by which that plane is moved into the film adds 11.29/ε m²/F. A negative value only means that the film acts thinner than t. The added oxide thickness is the same quantity in Å of SiO₂. The electrode's imperfect screening is included. A small part of that, the Fermi level's rise within its bands, was worked out from its levels outside the program. Here t counts from 1.55 Å above the electrode's highest atom. Our DFT code's own output counts t from the input's dielectric_boundary, midway between the two sides, and lacks that small part, so it prints another value.", "with_relaxed_ions": {"method": "r²SCAN+rVV10, on 6×2 k-points with 0.15 eV of Gaussian smearing. A charged sheet over the film draws in 3×10¹² electrons per cm², and the values come from a straight line through the potential's change in the film. The ions relax in its field, at 0 K, with the film free along its normal and in shear but clamped in its plane. Constant forces cancel those that the first relaxation left.", "program": "Our DFT code (PAW, 500 eV)", "known_error": "The permittivity was a median of 4% from measurements at room temperature, on 39 crystals, but four of the five measured above 30 came out 18 to 110% too high. The inverse capacitance failed its check, and in trials on about 40 stacks a thicker film, a tighter relaxation or an electrode's finer k-mesh moved it by up to 0.8 m²/F, but for one that then fell into another structure.", "errors_from_the_lines_bend_and_any_leak_alone": {"permittivity": 0.003, "inverse_capacitance_m2_per_F": 0.005}, "static_permittivity": 8.95, "inverse_interface_capacitance_m2_per_F": 0.2, "added_oxide_thickness_A": 0.1}, "with_frozen_ions": {"method": "r²SCAN+rVV10, on 6×2 k-points with 0.15 eV of Gaussian smearing. A charged sheet over the film draws in 3×10¹² electrons per cm², and the values come from a straight line through the potential's change in the film. The ions are frozen.", "program": "Our DFT code (PAW, 500 eV)", "known_error": "The permittivity was 5% too high on average, against 36 measured crystals. This inverse capacitance wasn't compared with measurements. A k-mesh twice as fine moved it by up to 0.3 m²/F on ten electrodes. VASP repeated it within 0.5 on five of the six stacks that had a value in both codes.", "errors_from_the_lines_bend_and_any_leak_alone": {"permittivity": 0.0003, "inverse_capacitance_m2_per_F": 0.006}, "electronic_permittivity": 2.59, "inverse_interface_capacitance_m2_per_F": 0.7, "added_oxide_thickness_A": 0.2}, "bulk_crystal": {"method": "The dielectric response of the film's bulk crystal in r²SCAN+rVV10, along the film's normal, at 0 K and in a fixed cell", "program": "our DFT code", "known_error": "Against measurements, the electronic value was 5% too high on average (41 crystals). The static one was a median of 5% off (43), but up to 60% too high where a mode is soft, and over three times too high in rutile.", "pressure_at_this_lattice_GPa": 0.1, "static_permittivity": 8.93, "electronic_permittivity": 2.59}, "structure": {"about": "As relaxed above. The first 128 atoms are the film's.", "cell_in_the_plane_A": [[4.34, 0.0], [0.0, 12.739]], "symbols": "F F Y Y F F F F F F Y Y F F F F F F Y Y F F F F F F Y Y F F F F F F Y Y F F F F F F Y Y F F F F F F Y Y F F F F F F Y Y F F F F F F Y Y F F F F F F Y Y F F F F F F Y Y F F F F F F Y Y F F F F F F Y Y F F F F F F Y Y F F F F F F Y Y F F F F F F Y Y F F F F Al Ru Al Ru Al Ru Al Ru Al Ru Al Ru Al Ru Al Ru Al Ru Al Ru Al Ru Al Ru Al Ru Al Ru Al Ru Al Ru Al Ru Al Ru Al Ru Al Ru Al Ru Al Ru Al Ru Al Ru", "positions_A": "2.73 4.23 44.56; 3.70 1.05 44.56; 3.95 5.60 43.31; 2.48 2.42 43.31; 0.41 3.35 43.35; 1.68 0.17 43.35; 3.74 1.09 41.99; 2.68 4.27 41.99; 0.48 5.36 41.17; 1.60 2.17 41.17; 0.24 0.86 39.88; 1.85 4.05 39.88; 3.92 3.08 39.87; 2.50 6.26 39.87; 1.62 2.16 38.60; 0.46 5.34 38.60; 2.63 4.27 37.73; 3.79 1.09 37.73; 4.02 5.57 36.46; 2.40 2.38 36.46; 0.33 3.35 36.46; 1.76 0.17 36.46; 3.79 1.09 35.18; 2.64 4.27 35.18; 0.47 5.34 34.32; 1.62 2.16 34.32; 0.23 0.86 33.04; 1.85 4.05 33.04; 3.93 3.08 33.04; 2.50 6.26 33.04; 1.62 2.16 31.76; 0.47 5.34 31.76; 2.64 4.27 30.90; 3.79 1.09 30.90; 4.02 5.56 29.62; 2.40 2.38 29.62; 0.33 3.35 29.62; 1.76 0.17 29.62; 3.79 1.09 28.34; 2.64 4.27 28.34; 0.47 5.34 27.48; 1.62 2.16 27.48; 0.23 0.86 26.20; 1.85 4.04 26.20; 3.93 3.07 26.20; 2.50 6.26 26.20; 1.62 2.15 24.92; 0.46 5.34 24.93; 2.63 4.26 24.05; 3.79 1.09 24.05; 4.01 5.56 22.79; 2.39 2.37 22.77; 0.32 3.34 22.78; 1.75 0.17 22.80; 3.74 1.06 21.46; 2.64 4.25 21.49; 0.49 5.34 20.68; 1.55 2.15 20.64; 0.22 0.82 19.33; 1.80 4.03 19.35; 3.83 3.06 19.32; 2.53 6.24 19.37; 1.48 2.18 18.11; 0.44 5.39 18.19; 2.73 10.60 44.56; 3.70 7.42 44.56; 3.95 11.97 43.31; 2.48 8.79 43.31; 0.41 9.72 43.35; 1.68 6.54 43.35; 3.74 7.46 41.99; 2.68 10.64 41.99; 0.48 11.73 41.17; 1.60 8.54 41.17; 0.24 7.23 39.88; 1.85 10.42 39.88; 3.92 9.45 39.87; 2.50 12.63 39.87; 1.62 8.53 38.60; 0.46 11.71 38.60; 2.63 10.64 37.73; 3.79 7.46 37.73; 4.02 11.94 36.46; 2.40 8.75 36.46; 0.33 9.72 36.46; 1.76 6.54 36.46; 3.79 7.46 35.18; 2.64 10.64 35.18; 0.47 11.71 34.32; 1.62 8.53 34.32; 0.23 7.23 33.04; 1.85 10.42 33.04; 3.93 9.45 33.04; 2.50 12.63 33.04; 1.62 8.53 31.76; 0.47 11.71 31.76; 2.64 10.64 30.90; 3.79 7.46 30.90; 4.02 11.94 29.62; 2.40 8.75 29.62; 0.33 9.72 29.62; 1.76 6.54 29.62; 3.79 7.45 28.34; 2.64 10.64 28.34; 0.47 11.71 27.48; 1.62 8.53 27.48; 0.24 7.23 26.20; 1.85 10.42 26.20; 3.93 9.45 26.20; 2.50 12.63 26.20; 1.63 8.53 24.93; 0.46 11.71 24.93; 2.64 10.64 24.06; 3.80 7.45 24.06; 4.03 11.94 22.79; 2.41 8.75 22.79; 0.34 9.72 22.80; 1.76 6.53 22.80; 3.79 7.45 21.51; 2.68 10.64 21.48; 0.53 11.72 20.68; 1.61 8.53 20.68; 0.27 7.22 19.38; 1.88 10.39 19.36; 3.96 9.42 19.34; 2.49 12.65 19.24; 1.77 8.50 18.19; 0.40 11.61 18.22; 0.57 4.39 6.00; 2.74 4.38 7.22; 0.57 4.38 8.78; 2.74 4.39 10.23; 0.57 4.40 11.65; 2.74 4.41 13.15; 0.58 4.23 14.50; 2.72 4.69 15.94; 0.57 8.63 6.00; 2.74 8.63 7.22; 0.57 8.63 8.78; 2.74 8.63 10.23; 0.56 8.63 11.70; 2.72 8.64 13.13; 0.48 8.64 14.74; 2.57 8.61 16.11; 2.74 6.51 6.00; 0.57 6.51 7.22; 2.74 6.51 8.78; 0.57 6.51 10.23; 2.74 6.52 11.67; 0.57 6.50 13.18; 2.73 6.66 14.54; 0.58 6.13 15.97; 0.57 0.14 6.00; 2.74 0.14 7.22; 0.57 0.14 8.78; 2.74 0.14 10.24; 0.57 0.12 11.65; 2.74 0.12 13.17; 0.56 0.26 14.50; 2.71 12.67 15.91; 2.74 10.76 6.00; 0.57 10.75 7.22; 2.74 10.75 8.78; 0.57 10.75 10.23; 2.75 10.75 11.67; 0.58 10.76 13.18; 2.76 10.61 14.59; 0.62 11.12 16.01; 2.74 2.26 6.00; 0.57 2.26 7.22; 2.74 2.26 8.78; 0.58 2.26 10.21; 2.76 2.26 11.68; 0.60 2.25 13.08; 2.84 2.28 14.66; 0.73 2.23 16.03"}, "run_times": ["structure search with the learned potential PET-MAD and D3 (176 atoms): 363 s on 16 vCPUs (AMD EPYC).", "r²SCAN+rVV10 relaxation of the stack in our DFT code (176 atoms): 319 s on 32 vCPUs (AMD EPYC).", "r²SCAN+rVV10 gating of the stack with frozen ions in our DFT code (176 atoms): 479 s on 32 vCPUs (AMD EPYC).", "r²SCAN+rVV10 gating of the stack with relaxed ions in our DFT code (176 atoms): 2,024 s on 60 vCPUs (Intel Xeon).", "r²SCAN+rVV10 dielectric response of the bulk crystal in our DFT code (16 atoms): 50 s on 16 vCPUs (AMD EPYC)."]}